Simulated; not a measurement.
{"formula": "Ag2SnTe3", "space_group": "Cmc2_1", "property": "surface energy and band edges", "of": {"face": "(1 0 0)", "termination": "AgTe, with SnTe at 2.27 Å beneath it as cut"}, "method": {"name": "r²SCAN+rVV10 on a slab, with HSE06 for the band edges that are marked so", "program": "dft", "known_error": "In our tests on ten faces, ionisation energies were on average 0.4 eV off in HSE06 and 0.8 in r²SCAN, and up to 1.1 and 1.7 too low (MgO), and seven faces' affinities 0.3 and 0.4 eV off on average, and up to 0.9 and 1.2; the surface energy is untested."}, "notes": ["The cut breaks 6.8 Ag–Te (2.78 Å) bonds per nm², for the two new faces together.", "The slab is bare and stoichiometric. A learned potential (PET-OMat) chose its cut and starting positions, from which r²SCAN+rVV10 relaxed it, with its middle held. A reconstruction may have been missed.", "The remaining notes are on the crystal's structure and ground state.", "The ground state's two gaps alone don't show whether spin–orbit coupling has inverted the bands.", "r²SCAN+rVV10 puts Cu's and Ag's filled d levels too high, so such a compound's gap is typically 0.6 to 1.1 eV too narrow, and can close.", "With spin–orbit coupling a gap in r²SCAN+rVV10 is usually too narrow, unless the bands are inverted, so it needn't be nearer the real one than the gap without."], "caution": "Some of these results are doubtful; see the notes after them.", "values": {"surface_energy_J_per_m2": 0.27, "ionisation_energy_eV": 4.91, "electron_affinity_eV": 4.66, "ionisation_energy_hse06_eV": 5.13, "electron_affinity_hse06_eV": 4.51, "gap_at_face_eV": 0.24, "tensile_surface_stress_averaged_over_directions_N_per_m": 0.0, "outer_atoms_move_out_from_slab_middle_A": {"Ag": -0.65, "Te": 0.09}}, "structure": {"cell": {"a": 13.549, "b": 7.816, "c": 7.472}, "sites": [["Ag", "8b", 0.1654, 0.1611, 0], ["Sn", "4a", 0, 0.3297, 0.4764], ["Te", "4a", 0, 0.3265, 0.8597], ["Te", "8b", 0.1693, 0.17, 0.369]], "relaxed_in": "r²SCAN+rVV10", "starting_structure": "a calculated one from the Open Quantum Materials Database", "slab": {"atoms": 36, "thickness_A": 20.3, "surface_cell": {"a": 7.47, "b": 7.82, "gamma": 90.0}}}, "ground_state": {"method": "r²SCAN+rVV10", "program": "dft", "energy_above_hull_meV_per_atom": 48, "magnetic_order": "none"}, "notes_on_the_results": {"notes": ["The values leave out spin–orbit coupling, which takes the crystal's gap from 0.24 to 0.07 eV, and can move both band edges. If it inverts the bands, the real face may have states that cross the gap.", "The remaining notes are on the crystal's structure and ground state.", "Another structure of this formula, one built by analogy in space group Cc, lies 9 meV per atom below the crystal."]}, "run_times": {"this_property": ["The learned potential PET-OMat, first guess at the structure, which DFT may not use (12 atoms): 13 s on 4 vCPUs (AMD EPYC).", "The learned potential PET-OMat, screening and relaxations of candidate slabs, 4 runs (at most 128 atoms): from 49 s (1 face) to 7.2 min (12 faces) on 16 vCPUs (AMD EPYC), summing to 11 min.", "r²SCAN+rVV10 relaxation in a fixed cell, 8 runs (cell with vacuum): from 31 s (24 atoms, 9 k-points, 9 steps) to 2.1 min (36 atoms, 20 k-points, 5 steps) on 16 vCPUs (AMD EPYC), summing to 8.1 min.", "r²SCAN+rVV10 single point, 16 runs: from 15 s (24 atoms, 9 k-points, cell with vacuum) to 2.9 min (48 atoms, 35 k-points, cell with vacuum) on 16 vCPUs, summing to 17 min.", "r²SCAN+rVV10 single point, 5 runs: from 22 s (12 atoms, 80 k-points) to 41 s (12 atoms, 84 k-points) on 4 vCPUs (AMD EPYC), summing to 2.4 min.", "r²SCAN+rVV10 single point with band energies, 3 runs (36 atoms, 16 k-points, bands at 16 k-points, cell with vacuum): 52 to 96 s each on 16 vCPUs (AMD EPYC), summing to 3.5 min.", "r²SCAN+rVV10 single point with band energies, 2 runs (12 atoms, bands at 1 k-point): 15 s (36 k-points) and 19 s (60 k-points) on 4 vCPUs (AMD EPYC).", "HSE06 single point with band energies (12 atoms, 36 k-points, bands at 3 k-points): 47 s on 16 vCPUs (AMD EPYC).", "HSE06 single point (12 atoms, 36 k-points): 2.4 min on 16 vCPUs (AMD EPYC).", "HSE06 single point with band energies (12 atoms, 36 k-points, bands at 4 k-points): 74 s on 16 vCPUs (AMD EPYC).", "HSE06 single point, 2 runs (24 atoms, 9 k-points, cell with vacuum): 84 to 98 s each on 16 vCPUs (AMD EPYC).", "Together these used 13 vCPU-hours.", "These runs were for 6 cuts of its faces together."]}}